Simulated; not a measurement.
{"formula": "RbLiHg2F8", "space_group": "P-1", "property": "effective masses", "method": {"name": "r²SCAN without spin–orbit coupling or phonons, as the bare bands' conductivity masses, averaged over each edge's carriers at 300 K", "program": "The DFT code and BoltzTraP2 26.3.1"}, "notes": ["A carrier's mass is the harmonic mean over directions.", "The distance to the next band is the least at one k-point, among the states within 0.1 eV of the edge.", "Spin–orbit coupling on its heavy atoms can change the masses markedly.", "The moments are held in their order, which a real crystal may have lost at 300 K. Another order, even of nearly the same energy, can halve or double a heavy mass.", "Values are capped at 50 mₑ. A heavier mass is only rough, and the interpolation's noise can make it far too light.", "Coordinates of k are in the reciprocal axes of the conventional cell.", "The remaining notes are on the crystal's structure and ground state.", "r²SCAN can choose the wrong magnetic order, or give one to a crystal that really has none."], "caution": "Some of these results are doubtful; see the notes after them.", "values": {"electron_mass_mₑ": 20, "electron_masses_by_direction_mₑ": {"at 12° from [110]": 8.8, "at 8° from [1−10]": 39, "at 6° from c": "over 50"}, "electron_density_of_states_mass_mₑ": 17, "effective_density_of_conduction_states_at_300_K_per_cm3": 1.7e+21, "conduction_bottom_at": "near k = (0.18, 0.29, −0.23)", "distance_to_the_next_conduction_band_of_its_spin_eV": 2.98, "hole_mass_mₑ": 14, "hole_masses_by_direction_mₑ": {"at 5° from [110]": 5.5, "at 23° from [1−10]": 32, "at 18° from c": "over 50"}, "hole_density_of_states_mass_mₑ": 11, "effective_density_of_valence_states_at_300_K_per_cm3": 9.6e+20, "valence_top_at": "zone-boundary point k = (0.5, −0.5, 0)", "distance_to_the_next_valence_band_of_its_spin_eV": 0.77}, "structure": {"cell": {"a": 3.719, "b": 4.811, "c": 10.993, "alpha": 90.15, "beta": 86.01, "gamma": 95.83}, "sites": [["Rb", "1a", 0, 0, 0], ["Li", "1b", 0, 0, 0.5], ["Hg", "2i", 0.5103, 0.497, 0.2975], ["F", "2i", 0.0435, 0.2655, 0.3703], ["F", "2i", 0.0281, 0.2809, 0.7817], ["F", "2i", 0.5088, 0.7803, 0.437], ["F", "2i", 0.4942, 0.7421, 0.8569]], "relaxed_in": "r²SCAN", "starting_structure": "a calculated one from the Alexandria database"}, "ground_state": {"method": "r²SCAN", "program": "dft", "energy_above_hull_meV_per_atom": 41, "magnetic_order": "antiferromagnetic"}, "notes_on_the_results": {"notes": ["Electrons, whose edge lies at a point near k = (0.18, 0.29, −0.23): 8.76 mₑ at 12° from [110], 38.7 at 8° from [1−10] and 140 at 6° from c, with a harmonic mean of 20.4. Their density-of-states mass, with all bands and valleys, is 16.9 mₑ. At the edge's own wavevector, the next band of its spin lies 4.21 eV higher. Among the states within 0.1 eV of the edge, that vertical distance falls to about 2.98 eV.", "Holes, whose edge lies at the zone-boundary point k = (0.5, −0.5, 0): 5.52 mₑ at 5° from [110], 32.1 at 23° from [1−10] and 110 at 18° from c, with a harmonic mean of 13.5. Their density-of-states mass, with all bands and valleys, is 11.4 mₑ. At the edge's own wavevector, the next band of its spin lies 1.18 eV lower. Among the states within 0.1 eV of the edge, that vertical distance falls to about 0.77 eV.", "The gap of these bands, 0.93 eV, is well under HSE06's, 2.22, so their edges may be other states than the real ones, or have other shapes.", "The remaining notes are on the crystal's structure and ground state.", "The crystal's relaxation moved far from the starting structure.", "At its size, the gap in r²SCAN is typically 20 to 40% too narrow, by our tests, and can be under half the real one."], "on_the_method": {"known_error": "We have no test on magnets or on bands as narrow as its electrons' and holes', whose masses depend strongly on the functional, and whose real carriers often hop as small polarons."}}, "run_times": {"this_property": ["r²SCAN single point with band energies, 5 runs (12 atoms, 210 k-points, spin-polarised): from 33 s to 98 s (both of those: bands at 320 k-points) on 16 vCPUs, summing to 5.1 min.", "BoltzTraP2, band interpolation and Boltzmann transport (12 atoms, 4 bands, 373 irreducible k-points): 5 s on 4 vCPUs (AMD EPYC).", "Together these used 82 vCPU-minutes."]}}